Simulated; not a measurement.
{"formula": "HfMo2", "space_group": "Fd-3m", "property": "relaxed structure and ground state", "method": {"name": "BEEF-vdW", "program": "VASP 6.6.1", "in_general": "The crystal is relaxed with density functional theory in VASP, a plane-wave PAW code, using BEEF-vdW, a nonlocal van der Waals functional that was trained on molecules, solids and surfaces, with spin. DFT starts from a learned potential's guess (PET-MAD or PET-OMat) where that lies near the starting structure, and from the starting structure too where the guess goes far. A few collinear magnetic orders are tried wherever a moment survives, and the relaxation keeps the starting symmetry unless such an order lowers it. All this is at 0 K, for perfectly ordered crystals, without zero-point energy, spin–orbit coupling or a Hubbard U. VASP gives the energies, forces and stresses, and our own optimiser moves the atoms and the cell, with the stress corrected for the finite cutoff."}, "values": {"volume_Å3_per_atom": 18.12, "density_g_per_cm3": 11.32, "formation_energy_eV_per_atom": -0.153, "band_gap_eV": 0.0, "magnetic_order": "none"}, "structure": {"origin_choice": 2, "cell": {"a": 7.576}, "sites": [["Hf", "8a", 0.125, 0.125, 0.125], ["Mo", "16d", 0.5, 0.5, 0.5]], "relaxed_in": "BEEF-vdW", "starting_structure": "a measured one from the Crystallography Open Database", "before_relaxation": {"space_group": "Fd-3m", "origin_choice": 2, "cell": {"a": 7.545}, "sites": [["Hf", "8a", 0.125, 0.125, 0.125], ["Mo", "16d", 0.5, 0.5, 0.5]]}}, "measured": ["Measured at an unlisted temperature: a = 7.545 Å (Rapp, Journal of the Less-Common Metals 21, 27, 1970; COD 1522747). The relaxed volume is 1.2% larger."], "notes_on_the_results": {"notes": ["Relaxed HfMo₂: space group Fd-3m, 6 atoms in the primitive cell, 18.12 Å³ per atom, 11.32 g/cm³", "Neighbours: Hf has 12 Mo at 3.14 Å and 4 Hf at 3.28 Å. Mo has 6 Mo at 2.68 Å and 6 Hf at 3.14 Å [icosahedron].", "Formation energy: −0.153 eV per atom, from hcp Hf (space group P6_3/mmc) and bcc Mo (space group Im-3m).", "Magnetism: no moments. No lower state came from starting with parallel spins.", "Band gap (BEEF-vdW): none, so it is a metal. The density of states at the Fermi level, averaged over about 0.1 eV, is 0.52 per eV per atom."]}, "run_times": {"this_calculation": ["VASP, BEEF-vdW single point, 4 runs (6 atoms): from 18 s (6×6×6 k-mesh, light settings) to 84 s (432 k-points) on 16 vCPUs, summing to 2.8 min.", "The learned potential PET-OMat, finite-difference Hessian to precondition DFT's relaxation (6 atoms): 12 s on 4 vCPUs (AMD EPYC).", "VASP, BEEF-vdW relaxation (6 atoms, 6×6×6 k-mesh, 3 steps): 2.1 min on 16 vCPUs (AMD EPYC).", "VASP, BEEF-vdW single point with band energies (6 atoms, 432 k-points, bands at 45 k-points): 45 s on 16 vCPUs (Intel Xeon).", "Together these used 91 vCPU-minutes."]}}